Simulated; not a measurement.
{"formula": "BiV5O10", "space_group": "C2/m", "property": "electric field gradients and quadrupole couplings", "method": {"name": "r²SCAN+U (U = 1 eV on V)", "program": "dft", "known_error": "In our tests on 74 crystals, none a known magnet or with a U, 83 quadrupole couplings lay typically 10% from the measured ones, but small ones can be far off, and in four salts with nearly degenerate d orbitals Fe's Mössbauer splittings were mostly 1.6 to 3 times too large."}, "notes": ["The gradients are for atoms at rest. Vzz is the tensor's principal value of largest size. A coupling is the size of eQVzz/h, for the isotope's tabulated quadrupole moment Q (Stone, IAEA, INDC(NDS)-0833, 2021, and for Bi arXiv:2503.19488). A site's number counts its element's sites in the structure's order. The gradients are calculated with harder PAW data than usual, which can change the gradients at elements other than Bi by about a tenth.", "Spin–orbit coupling is left out, which can move the gradients at and beside Bi. In our tests it moved some heavy elements' by next to nothing, and Bi's in Bi₂Se₃ by over half.", "The gradients are those of the magnetic state, whose order, uneven filling of the orbitals or slight distortion can give a site a gradient or an asymmetry that the structure's symmetry forbids. Where it makes a site's atoms differ, the largest is given. An NQR line leaves out the hyperfine field of that order, which would split it.", "The remaining notes are on the crystal's structure and ground state.", "The crystal's structure is within 0.1 Å of space group I4/m.", "In our tests on oxides, the gap in r²SCAN with a U missed measured ones by 0.5 eV on average, and was about as often too wide as too narrow.", "r²SCAN+U can choose the wrong magnetic order, or give one to a crystal that really has none."], "caution": "Some of these results are doubtful; see the notes after them.", "values": {"sites": {"Bi1": {"Vzz_1e21_V_per_m2": -148, "asymmetry": 0.03, "Vzz_axis": "along b", "isotope": "209Bi", "quadrupole_coupling_size_MHz": 1507, "highest_NQR_line_MHz": 251}, "Bi2": {"Vzz_1e21_V_per_m2": -149, "asymmetry": 0.1, "Vzz_axis": "along b", "isotope": "209Bi", "quadrupole_coupling_size_MHz": 1516, "highest_NQR_line_MHz": 253}, "V1": {"Vzz_1e21_V_per_m2": 6.08, "asymmetry": 0.97, "isotope": "51V", "quadrupole_coupling_size_MHz": 7.65, "highest_NQR_line_MHz": 1.47}, "V2": {"Vzz_1e21_V_per_m2": 6.62, "asymmetry": 0.69, "isotope": "51V", "quadrupole_coupling_size_MHz": 8.33, "highest_NQR_line_MHz": 1.7}, "V3": {"Vzz_1e21_V_per_m2": 5.43, "asymmetry": 0.29, "isotope": "51V", "quadrupole_coupling_size_MHz": 6.82, "highest_NQR_line_MHz": 1.45}, "V4": {"Vzz_1e21_V_per_m2": -6.84, "asymmetry": 0.45, "isotope": "51V", "quadrupole_coupling_size_MHz": 8.6, "highest_NQR_line_MHz": 1.8}, "V5": {"Vzz_1e21_V_per_m2": 5.31, "asymmetry": 0.45, "isotope": "51V", "quadrupole_coupling_size_MHz": 6.67, "highest_NQR_line_MHz": 1.4}, "V6": {"Vzz_1e21_V_per_m2": 5.48, "asymmetry": 0.92, "isotope": "51V", "quadrupole_coupling_size_MHz": 6.89, "highest_NQR_line_MHz": 1.34}, "O1": {"Vzz_1e21_V_per_m2": -1.63, "asymmetry": 0.04, "isotope": "17O", "quadrupole_coupling_size_MHz": 1.01, "highest_NQR_line_MHz": 0.303}, "O2": {"Vzz_1e21_V_per_m2": -0.92, "asymmetry": 0.29, "isotope": "17O", "quadrupole_coupling_size_MHz": 0.568, "highest_NQR_line_MHz": 0.168}, "O3": {"Vzz_1e21_V_per_m2": -1.17, "asymmetry": 0.01, "isotope": "17O", "quadrupole_coupling_size_MHz": 0.725, "highest_NQR_line_MHz": 0.217}, "O4": {"Vzz_1e21_V_per_m2": -1.47, "asymmetry": 0.25, "isotope": "17O", "quadrupole_coupling_size_MHz": 0.911, "highest_NQR_line_MHz": 0.27}, "O5": {"Vzz_1e21_V_per_m2": -1.5, "asymmetry": 0.29, "isotope": "17O", "quadrupole_coupling_size_MHz": 0.929, "highest_NQR_line_MHz": 0.274}, "O6": {"Vzz_1e21_V_per_m2": -1.49, "asymmetry": 0.78, "isotope": "17O", "quadrupole_coupling_size_MHz": 0.923, "highest_NQR_line_MHz": 0.253}, "O7": {"Vzz_1e21_V_per_m2": 2.96, "asymmetry": 0.33, "isotope": "17O", "quadrupole_coupling_size_MHz": 1.84, "highest_NQR_line_MHz": 0.539}, "O8": {"Vzz_1e21_V_per_m2": 2.69, "asymmetry": 0.21, "isotope": "17O", "quadrupole_coupling_size_MHz": 1.67, "highest_NQR_line_MHz": 0.496}, "O9": {"Vzz_1e21_V_per_m2": 0.85, "asymmetry": 0.89, "isotope": "17O", "quadrupole_coupling_size_MHz": 0.526, "highest_NQR_line_MHz": 0.141}, "O10": {"Vzz_1e21_V_per_m2": -1.65, "asymmetry": 0.34, "isotope": "17O", "quadrupole_coupling_size_MHz": 1.02, "highest_NQR_line_MHz": 0.299}, "O11": {"Vzz_1e21_V_per_m2": 2.81, "asymmetry": 0.42, "isotope": "17O", "quadrupole_coupling_size_MHz": 1.74, "highest_NQR_line_MHz": 0.505}, "O12": {"Vzz_1e21_V_per_m2": 2.84, "asymmetry": 0.5, "isotope": "17O", "quadrupole_coupling_size_MHz": 1.76, "highest_NQR_line_MHz": 0.506}}}, "structure": {"cell": {"a": 13.909, "b": 15.087, "c": 9.811, "beta": 134.84}, "sites": [["Bi", "4g", 0, 0.1112, 0], ["Bi", "4g", 0, 0.3184, 0], ["V", "4i", 0.1472, 0, 0.4769], ["V", "4i", 0.3303, 0, 0.1828], ["V", "8j", 0.1413, 0.4029, 0.4687], ["V", "8j", 0.1439, 0.2007, 0.4719], ["V", "8j", 0.1679, 0.0978, 0.8106], ["V", "8j", 0.1699, 0.2971, 0.81], ["O", "4i", 0.0444, 0, 0.7197], ["O", "4i", 0.2938, 0, 0.9534], ["O", "4i", 0.3339, 0, 0.3805], ["O", "4i", 0.3439, 0, 0.6406], ["O", "8j", 0.04, 0.3966, 0.7034], ["O", "8j", 0.0468, 0.2004, 0.7156], ["O", "8j", 0.1521, 0.3029, 0.3445], ["O", "8j", 0.1549, 0.1037, 0.3475], ["O", "8j", 0.1572, 0.1004, 0.6201], ["O", "8j", 0.1638, 0.3004, 0.6233], ["O", "8j", 0.1962, 0.1043, 0.0456], ["O", "8j", 0.1959, 0.3014, 0.0427]], "relaxed_in": "r²SCAN+U (U = 1 eV on V)", "starting_structure": "a calculated one from the Materials Project"}, "ground_state": {"method": "r²SCAN+U", "program": "dft", "energy_above_hull_meV_per_atom": 7, "magnetic_order": "ferromagnetic", "kind_of_order_is_decided_in_this_method": false}, "notes_on_the_results": {"notes": ["By Löwdin's projections, Bi1's p orbital along the axis of Vzz holds 1.07 electrons, and the two across it 0.48 each on average; Bi2's p orbital along the axis of Vzz holds 1.04 electrons, and the two across it 0.46 each on average. These counts move charge from anions to cations, so they compare only between sites with like neighbours, and to about 0.03 electron. In our tests such counts followed large changes of a gradient, but not always those of about 10%.", "Where the asymmetry is near 1, Vzz's sign and axis say little.", "The remaining notes are on the crystal's structure and ground state.", "The crystal's relaxation began in space group P-1 with 64 atoms in the primitive cell, and ended within 0.03 Å of the higher symmetry of space group C2/m.", "The magnetic order is undecided, since the lowest states are too close to rank with confidence.", "The gap depends on the order: in r²SCAN+U and on the same k-points, another state, with opposed spins and no net moment, has a gap that is 0.17 eV wider.", "The electrons with a U may settle in several states, and this is the lowest that a search found in this cell.", "The ground state's band edges weren't searched for again with spin–orbit coupling, so its gap with that may be too wide."]}, "run_times": {"this_property": ["r²SCAN+U single point with electric field gradients (64 atoms, 4×4×4 k-mesh, spin-polarised, 800 eV cutoff): 13 min on 32 vCPUs (AMD EPYC).", "r²SCAN+U single point (64 atoms, 4×4×4 k-mesh, spin-polarised): 14 min on 16 vCPUs (AMD EPYC).", "Together these used 11 vCPU-hours."]}}